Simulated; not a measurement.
{"formula": "EuAsO3", "space_group": "P2_1/m", "property": "magnetic ground state among collinear orders", "method": {"name": "r²SCAN", "program": "dft", "known_error": "On compounds whose moments are Eu's in our tests, it told rightly whether a magnet has a net moment or is an antiferromagnet in 40 of 65, gave a net moment to 25 of the 51 antiferromagnets, and gave moments to all 6 that have no magnetic order. Its competing phases and elements may have used any of our builds. Put on one zero, their energies agreed within 0.13 meV per atom in nine of ten, but about one magnetic run in fifty ended in another state."}, "notes": ["The moments are spins alone, and a site's is that within a sphere whose radius is about 0.4 of its atom's shortest bond.", "A label such as O1 counts that element's sites, in the structure's order.", "The polarisation is averaged over about 0.1 eV.", "Eu's filled 4f levels lie too high, and can add states of one spin at the Fermi level, so the polarisation may be far too large.", "r²SCAN puts Eu's filled 4f levels too high, which narrows the gap of a compound of divalent Eu or closes it, and its volume can be 5% too small. It also binds trivalent Eu too weakly, by about 0.6 eV for each Eu atom beyond its usual error, in our test against measurement.", "Without a U, r²SCAN can turn an insulating oxide or halide with moments into a metal.", "r²SCAN can choose the wrong magnetic order in a metal."], "caution": "Some of these results are doubtful; see the notes after them.", "structure": {"cell": {"a": 4.241, "b": 5.345, "c": 6.22, "beta": 105.61}, "sites": [["Eu", "2e", 0.1641, 0.25, 0.3043], ["As", "2e", 0.4173, 0.25, 0.8497], ["O", "2e", 0.8466, 0.25, 0.9021], ["O", "4f", 0.3115, 0.0029, 0.6576]], "relaxed_in": "r²SCAN", "starting_structure": "a guess, made by putting other elements into another crystal's structure, and relaxing or resizing it with learned potentials"}, "values": {"magnetic_order": "ferromagnetic", "kind_of_order_is_decided_in_this_method": false, "net_moment_μB_per_formula_unit": 6.18, "magnetisation_T": 1.06, "site_moments_μB": {"Eu": 6.22, "O1": -0.05, "O2": -0.05}, "spin_polarisation_at_fermi_level_percent": 75, "list_of_orders": [{"order": "parallel spins", "energy_meV_per_magnetic_atom": 0}, {"order": "spins opposed in none of the Eu–Eu pairs at 4.10 Å, none at 4.18 Å and all at 4.54 Å", "energy_meV_per_magnetic_atom": 1.0}, {"order": "spins opposed in half of the Eu–Eu pairs at 4.10 Å, half at 4.18 Å and half at 4.54 Å", "energy_meV_per_magnetic_atom": 4.3}, {"order": "spins opposed in all of the Eu–Eu pairs at 4.10 Å, all at 4.18 Å and all at 4.54 Å", "energy_meV_per_magnetic_atom": 4.6}]}, "ground_state": {"method": "r²SCAN", "program": "dft", "energy_above_hull_meV_per_atom": 53}, "notes_on_the_results": {"notes": ["By their coarse meshes of k-points, the list's energies can be several meV off.", "Its Eu has a moment of about 6 μB, which marks it as trivalent, or nearly so. The real trivalent ion has no moment in its ground state, since its orbital moment, which is left out here, cancels its spin. r²SCAN also puts its one empty majority-spin 4f level at or just above the Fermi level, which closes any real gap or makes it far too narrow.", "The magnetic order is undecided, since the lowest states are too close to rank with confidence. One of them has opposed spins and no net moment, and the values are for another.", "This is the lowest state found from 12 collinear starts. The list's distances and energies, per Eu, are from rougher runs with fewer k-points, on the structure relaxed from parallel spins. With the full k-points, and relaxed only where that promised a gain, the best other state lies 1.6 meV per Eu higher. The list leaves out further states, from +4.6 up.", "It isn't a half-metal: the minority spin has a gap of 3.16 eV, but the Fermi level lies 0.22 eV below it."]}}